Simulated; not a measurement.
{"formula": "CaCuBi2", "space_group": "P4/nmm", "property": "optical response and colour of a metal", "method": {"name": "r²SCAN+rVV10", "program": "dft", "known_error": "In our tests on 21 metals, its reflectance near 633 nm missed the measured one by 4 percentage points in the median, but by 19 to 28 in copper, TiN and AuAl₂, and in an earlier test by 38 in VN."}, "notes": ["The spectrum is that of independent particles, without local fields or spin–orbit coupling. The free electrons' damping isn't calculated, but taken as 0.1 eV. The transitions between bands are smeared by 0.1 eV, and their lifetimes, which would smooth peaks and dips, are left out.", "A reflectance is a flat surface's at normal incidence, and the colour is that of its mirror reflection in daylight. They and ε are means over polarisations. The film is free-standing and has that mean ε, and the sunlight is AM1.5G. The sphere is far smaller than the wavelength, and a value for a range is a mean over photon energy. The dip is the lowest clear local minimum from 390 to 750 nm, and its place is only rough.", "r²SCAN+rVV10 puts the filled d bands of Cu too high, so any transitions from them begin too low, in a true metal by some tenths of an eV.", "The lowest plasmon is taken as the first energy at which ε₁ rises through zero with an ε₂ under 2, or under 5 if that zero is sharp. The strongest peak of energy loss can lie far higher. Over 8 eV ε₁ often grazes zero, so the plasmon can be many eV wide, and another zero could have counted. Its energy hasn't been tested against measurement."], "values": {"unscreened_plasma_energy_of_free_electrons_eV": 4.86, "least_unscreened_plasma_energy_over_polarisations_eV": 3.02, "polarisation_of_plasmon_and_onset": "across c", "lowest_plasmon_eV": 13.39, "interband_onset_eV": null, "reflectance_percent": {"450 nm": 40, "550 nm": 33, "633 nm": 56, "650 nm": 59}, "permittivity_at_633_nm": {"ε1": -3.7, "ε2": 3.9}, "dip_in_reflectance": {"wavelength_nm": 520, "reflectance_percent": 28}, "interband_ε2": {"0.5 eV": 106, "0.75 eV": 58, "1 eV": 26, "1.25 eV": 12, "1.5 eV": 5.9, "2 eV": 3.8, "3 eV": 17, "5 eV": 6.0}, "plasmonic_quality_−ε1/ε2_at_633_nm": 0.93, "colour_CIELAB": {"L*": 68, "a*": 22, "b*": -1, "C*": 22}, "sunlight_absorbed_by_an_opaque_piece_percent": 36, "daylight_through_a_10_nm_film_percent": 57, "width_of_hyperbolic_range_eV": 0.08, "absorption_of_a_small_sphere_in_water_um2_per_um3": {"400 to 700 nm": 20, "700 to 1350 nm": 6.1}, "mean_interband_ε2_from_800_to_2500_nm": 36}, "structure": {"origin_choice": 2, "cell": {"a": 4.523, "c": 9.883}, "sites": [["Ca", "2c", 0.25, 0.25, 0.2341], ["Cu", "2a", 0.75, 0.25, 0], ["Bi", "2b", 0.75, 0.25, 0.5], ["Bi", "2c", 0.25, 0.25, 0.8477]], "relaxed_in": "r²SCAN+rVV10", "starting_structure": "a calculated one from the Alexandria database"}, "ground_state": {"method": "r²SCAN+rVV10", "program": "dft", "energy_above_hull_meV_per_atom": 74, "magnetic_order": "none"}, "notes_on_the_results": {"notes": ["The free electrons' plasma energy is 4.86 eV (5.6 across c and 3.0 along c). The plasmon is given for light polarised across c, where the crystal conducts best. That polarisation's ε₁ first rises through zero at 2.29 eV, but with an ε₂ of 5.1 that is too damped to count as a plasmon. The lowest zero that is sharp, or has little loss, is the plasmon at 13.39 eV. By axis, the lowest plasmons are: none under 8 eV (a zero at 2.29 eV is too damped) across c and 1.80 eV along c.", "Up to 8 eV, the mean ε₂ of the transitions between bands has a local peak of 17 at 3.0 eV. For light polarised across c, the ε₂ of the transitions between bands is already over 1 at 0.3 eV, the lowest energy that is looked at, so no onset is given. A clear window, in which it stays under 1 just above the plasmon, is looked for only where the plasmon lies under 5 eV.", "At 633 nm, by axis, ε is −7.3 + 3.8i across c and 3.7 + 4.1i along c. Depending on the polarisation, it reflects 74% across c and 21% along c, a contrast of 54 points by the unrounded values.", "Between 0.5 and 5 eV, a small sphere of it in water absorbs with its most prominent peak at 2.11 eV, where its cross-section for each volume is 38 μm² per μm³ and ε is −3.6 + 4.4i for the polarisation that absorbs most. By 5 eV that cross-section has risen further, to 84. The sphere's plasmon needs ε₁ near −3.5 and a small ε₂.", "From 2.00 eV to 2.08 eV the crystal is hyperbolic: ε₁ is negative for one polarisation and positive for another, and in both larger in size than ε₂. The loss matters least at 2.04 eV, where ε is −5.2 + 4.1i across c and 5.3 + 5.0i along c. Its lower end is set by the positive ε₁, and just beyond it ε is 4.3 + 4.4i along c. Its upper end is set by the negative ε₁, and just beyond it ε is −4.1 + 4.3i across c.", "The remaining notes are on the crystal's structure and ground state.", "Spin–orbit coupling takes the ground state's density of states at the Fermi level from 0.39 to 0.47 per eV per atom."]}, "run_times": {"this_property": ["r²SCAN+rVV10 single point with independent-particle optics (8 atoms, 294 k-points, 147-point k-mesh for the optics, 127 bands, k·p interpolation between the k-points): 71 s on 4 vCPUs (AMD EPYC)."]}}